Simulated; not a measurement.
{"property": "capture of carriers at a defect's level", "host": "tetragonal SrTiO₃", "formula": "SrTiO3", "space_group": "I4/mcm", "defect": "Au on a site of Ti", "symbol": "Au_Ti", "level": "(-2/-3)", "series": ["Capture at the levels of Au_Ti in tetragonal SrTiO₃", "Capture at the (-2/-3) level of Au_Ti in tetragonal SrTiO₃, alone and with a neighbouring defect", "Capture at the (-2/-3) level of defects on a site of Ti in tetragonal SrTiO₃", "Capture at the (-2/-3) level of Au on a cation's site, in several hosts"], "method": "Every value is calculated by DFT, and not measured, in our plane-wave PAW DFT code. Each is under its method's name: the screened hybrid HSE06; DD-r²SCAN, which is r²SCAN with a share of 1/ε∞ = 0.177 of unscreened exact exchange; the middle-range hybrid HISS; or plain r²SCAN, whose gap is too narrow. The cell has 130 sites, on r²SCAN's lattice, with one mean-value k-point and smooth cutoffs centred on 510 eV (HSE06 and HISS) and 540 eV (DD-r²SCAN and r²SCAN). Each charge's start came from a search of many sites, shapes and spins in r²SCAN and HSE06. HSE06 relaxed those starts. To find two states that a downhill path joins, one charge's structure is then given the other charge and relaxed. Each method relaxed both states at those spins, and followed each along the line through the minima, with closed shells kept unpolarised. Lower electronic states were searched for at both minima's structures, and not at the other points. The points take a looser SCF tolerance than the default, which moved a test's energy by under 0.2 meV. Where the carrier leaves its orbital on the defect, the difference of the two curves is extended as a straight line. Levels have Kumagai and Oba's correction (Phys. Rev. B 89, 195205), and count from that method's own band edges. The ions beyond the cell are added, as a second vibration that a point charge displaces, to the relaxation energies, Huang–Rhys factors, light, barriers and cross-sections. Cross-sections follow Alkauskas, Yan and Van de Walle (Phys. Rev. B 90, 075202), on each method's anharmonic curves. All take HSE06's electron–phonon coupling with the bands within 26 meV of the edge, uncorrected for the cell's charge, and a point charge's Sommerfeld factor at HSE06's harmonic mean mass. That analysis is by our own code. There is no spin–orbit coupling, dispersion term, vibrational entropy or narrowing of the gap by vibrations.", "lab_check": {"result": "This kind missed most of the marks that were set before it was compared with measurements. Only its levels passed. The figures are HSE06's, mostly for Si, Ge and GaN, and no gate oxide or silicon nitride was checked.", "levels": "Passed in HSE06 and DD-r²SCAN, and missed in the other two. 55 of 57 were found, and missed by 0.13 eV on average (10% of the gap), and by up to 0.67. DD-r²SCAN's missed by 0.13, HISS's by 0.18 and r²SCAN's by 0.28. Differences within a host missed by 0.14 eV, which is 90% of their mean size, though those over 0.2 eV had the right sign in 93% of pairs. The only three in oxides (Ga₂O₃ and ZnO) were all about 0.4 eV too shallow (34 to 71% of their depth). HSE06's gaps of GaN and AlN are 8% too narrow, and the other hybrids' 5 to 16% too wide. Oxides' gaps may be further off.", "relaxation_energies": "Missed. 20 were too large by 0.17 eV on average (53% of the measured mean), as an offset and not a factor, and the other hybrids' were larger still. In GaN about 0.07 eV of that comes from how the measured ones are defined. Changes within a host were good to 28%, and those over 0.1 eV had the right sign in 96% of pairs. Ten phonon energies were 37% too low, largely as they leave out the ions beyond the cell.", "light": "Missed. All 16 energies were too low, by 0.45 eV on average (17%; DD-r²SCAN's missed by 12% and HISS's by 11%) and by up to 1.3 in ZnO, though changes over 0.2 eV within a host all had the right sign. Ten widths in GaN were within 11% on average, but their order was unreliable.", "cross_sections": "Missed badly. 30 of 44 got a value. The 16 that release under three times their relaxation energy were off by a median factor of 10, and by up to 10⁵. The other 14 were off by a median factor of about 6,000, and by up to 10¹⁰ or more, nearly all too low, as were all 7 at attractive centres.", "barriers": "Missed. The cross-sections' own had a value for only 11, which missed by 0.02 eV on average, or as much as their size. Of the 16 classical barriers on the curves, 8 were under 0.1 eV, and the rest were 0.12 to 2.3 eV. So a high barrier or a small cross-section here doesn't show that the real capture is slow."}, "known_error": "A random sample, of 69 levels of 25 defects, was repeated in HSE06 in a cell about twice as large, at one k-point. In gaps over 2 eV the levels moved by 0.3% of the gap on average, the relaxation energies by 1.5% of their mean and the barriers by 5% of theirs. In narrower gaps those were 1.3%, 7% and 27%, the last mostly in a few cases. Cross-sections typically moved under twofold, but at worst by over 10⁵ (in Ge). By the later, fuller set of those repeats, about one in nine distances between the minima, and one in seven Huang–Rhys factors, moved by 10% or more. Searching 26 crossings in all coordinates changed their barriers by about 20% of their mean, and lowered 5 by over 0.1 eV. In a small cell, VASP's HSE06 repeated 172 sums of the two relaxation energies to 0.3% of their mean in the wider gaps, and to 0.5% in the narrower. In one more it ended in another electronic state, and was 55% higher. A barrier that rests on an extended curve is rough. Searching 47 defects again, with three times the random moves, found a state that was over 0.1 eV lower at 5 of their 154 stable charges (3%), all in oxides.", "definitions": "Q is the mass-weighted distance along the straight line from the higher charge's minimum (x = 0) to the lower's (x = 1). A charge's relaxation energy is its energy at the other's structure above its own minimum. Its phonon energy is from the cell's curvature along Q about that minimum, and its Huang–Rhys factor counts the phonons in its relaxation. A barrier on the curves is the least classical energy at which the two states meet, with the carrier at its band's edge. Tunnelling or a crossing off the line can make a real activation energy far lower, and a repulsive centre's field adds to it. Marcus's is (released − λ)²/4λ, for the mean relaxation energy λ, where the two are within twofold. A capture is inverted if it releases more than the final charge's relaxation energy. Light's energies are vertical ones, between the level and that band's edge. They're given where they lie in the gap and both charges keep the carrier on the defect, and don't show that it glows. A width is at half height, for a Gaussian. It takes one vibration along the line for all those in the cell, and so is narrower than they would give wherever soft and stiff ones both take part. A cross-section is for direct capture by many phonons alone, into one final structure, and is the coefficient over √(3kT/m), with the density-of-states mass. It leaves out capture through excited or hydrogen-like states, other vibrations, Auger capture and light, so a real one can be far larger. The carrier is taken to be in its band, though many oxides trap holes by themselves. A host's atom between the sites, with an empty site beside it, has sometimes just swung aside by about 1 Å, with its bonds whole. A small v is a vacancy.", "notes_with_values_in_HSE06_unless_they_name_another_method": ["This host has a very soft polar vibration, so its values depend more than most on the cell and the lattice.", "Some of these results are doubtful; see the notes after them."], "band_gap_eV": {"HSE06": 3.35, "DD-r²SCAN": 3.75, "HISS": 4.06, "r²SCAN": 2.3}, "level_above_valence_band_eV": {"HSE06": 2.28, "DD-r²SCAN": 2.51, "HISS": 2.88, "r²SCAN": 1.73}, "distance_between_the_minima_u½Å": {"HSE06": 15.1, "DD-r²SCAN": 15.07, "HISS": 15.29, "r²SCAN": 15.63}, "longest_move_of_an_atom_Å": {"HSE06": 0.91, "DD-r²SCAN": 0.91, "HISS": 0.93, "r²SCAN": 0.93}, "part_of_each_relaxation_energy_from_ions_beyond_the_cell_eV": 0.31, "states": [{"charge": -2, "net_spin_μB": 1, "structure_in_HSE06": "One Au lies on a 6-fold site of Ti, with 6 O at 2.09 to 2.33 Å.", "relaxation_energy_eV": {"HSE06": 1.53, "DD-r²SCAN": 1.55, "HISS": 1.77, "r²SCAN": 1.38}, "phonon_energy_meV": {"HSE06": 16, "DD-r²SCAN": 16, "HISS": 17, "r²SCAN": 17}, "Huang_Rhys_factor": {"HSE06": 79.0, "DD-r²SCAN": 79.0, "HISS": 90.0, "r²SCAN": 68.0}}, {"charge": -3, "net_spin_μB": 0, "structure_in_HSE06": "One Au lies 0.97 Å from a 6-fold site of Ti, with 4 O at 1.98 to 2.49 Å and 2 Sr at 2.89 to 2.90 Å. Of the host's other atoms, these have drawn together: Sr–O from 2.85 to 2.37 Å. Of the host's other atoms, these have drawn apart: O–Sr from 2.67 to 3.50 Å.", "relaxation_energy_eV": {"HSE06": 1.78, "DD-r²SCAN": 1.81, "HISS": 1.96, "r²SCAN": 1.4}, "phonon_energy_meV": {"HSE06": 18, "DD-r²SCAN": 18, "HISS": 19, "r²SCAN": 18}, "Huang_Rhys_factor": {"HSE06": 86.0, "DD-r²SCAN": 86.0, "HISS": 92.0, "r²SCAN": 62.0}}], "electron_capture": {"reaction": "Au_Ti(-2) + e⁻ → Au_Ti(-3)", "centre": "repulsive", "energy_released_eV": {"HSE06": 1.08, "DD-r²SCAN": 1.24, "HISS": 1.17, "r²SCAN": 0.57}, "Marcus's_barrier_eV": {"HSE06": 0.05, "DD-r²SCAN": 0.03, "HISS": 0.06, "r²SCAN": 0.12}, "absorbed_light_that_frees_the_carrier_eV": {"HSE06": 2.6, "DD-r²SCAN": 2.79, "HISS": 2.95, "r²SCAN": 1.96}, "direct_multiphonon_cross_section_at_300_K_cm²": {"HSE06": 4.5e-19, "DD-r²SCAN": 1.9e-17}, "its_range_among_the_hybrids_in_decades": 1.6, "in_HSE06": {"coupling_eV_per_u½Å": 0.0069, "coupling_taken_at": "Au_Ti(-3)", "Sommerfeld_factor_at_300_K": 0.69, "coefficient_at_300_K_cm³_per_s": 5.2e-12, "cross_section_cm²": {"150 K": 3.7e-23, "450 K": 1.1e-17}, "its_activation_energy_near_300_K_eV": 0.25}}, "hole_capture": {"reaction": "Au_Ti(-3) + h⁺ → Au_Ti(-2)", "centre": "attractive", "energy_released_eV": {"HSE06": 2.28, "DD-r²SCAN": 2.51, "HISS": 2.88, "r²SCAN": 1.73}, "barrier_on_the_curves_eV": {"r²SCAN": 0.07}, "Marcus's_barrier_eV": {"HSE06": 0.06, "DD-r²SCAN": 0.1, "HISS": 0.14, "r²SCAN": 0.02}, "emitted_light_eV": {"HSE06": 0.75, "DD-r²SCAN": 0.96, "HISS": 1.11, "r²SCAN": 0.35}, "its_width_at_0_K_eV": {"HSE06": 0.42, "DD-r²SCAN": 0.42, "HISS": 0.43}, "doubts_on_the_cross_section": "With the coupling at Au_Ti(-3) instead, HSE06 gives 3.8e-19 cm². An attractive centre often captures much faster through its hydrogen-like states.", "direct_multiphonon_cross_section_at_300_K_cm²": {"HSE06": 2.7e-16, "DD-r²SCAN": 1.8e-17}, "its_range_among_the_hybrids_in_decades": 1.2, "in_HSE06": {"coupling_eV_per_u½Å": 0.0057, "coupling_taken_at": "Au_Ti(-2)", "Sommerfeld_factor_at_300_K": 2.1, "coefficient_at_300_K_cm³_per_s": 1.8e-09, "cross_section_cm²": {"150 K": 3.1e-16, "450 K": 3.4e-16}, "its_activation_energy_near_300_K_eV": 0.01}}, "agreement_between_methods": {"the_level_lies": {"in the gap's upper half": "HSE06, DD-r²SCAN, HISS and r²SCAN"}, "the_lower_barrier_on_the_curves_is": {"neither, within 0.05 eV or both too high": "HSE06", "the electron's": "DD-r²SCAN and HISS", "the hole's": "r²SCAN"}, "the_electron's_capture_is": {"not inverted": "HSE06, DD-r²SCAN, HISS and r²SCAN"}, "the_hole's_capture_is": {"inverted": "HSE06, DD-r²SCAN, HISS and r²SCAN"}, "range_of_λ_among_the_hybrids_as_percent_of_its_mean": 12}, "atoms_in_HSE06": {"orbital_that_takes_the_carrier": "By Löwdin's projections at x = 0.5 and one k-point, which can make like atoms differ, it has 48% on Au1 (mostly d), 11% on O2 (mostly p), 10% on O3 (mostly p) and 6% on O1 (mostly p), and 2% on the half of the atoms that is furthest from the defect.", "bonds_and_near_distances_that_change_most_Å_from_-2_to_-3": ["O5–Sr7 2.452 → 3.317", "O4–Au1 2.138 → 2.960", "Sr6–O5 3.203 → 2.460", "O6–Au1 2.332 → 2.945", "Sr7–Au1 3.429 → 2.896", "Sr3–O2 2.671 → 3.174"], "columns": "atom | place at x = 0, in Å from the defect's middle | move to x = 1, in Å | moments at x = 0 and 1, in μB | Bader charges likewise", "nearest_atoms": ["Au1 | 0.00 0.00 0.00 | 0.45 -0.46 -0.65 | 0.55 0.00 | 1.01 0.44", "O1 | 1.43 -1.49 0.34 | 0.01 -0.09 0.31 | 0.09 0.00 | -1.24 -1.20", "O2 | -1.54 -1.41 -0.21 | -0.27 0.15 0.24 | 0.09 0.00 | -1.25 -1.23", "O3 | 1.51 1.48 0.28 | 0.02 0.09 0.03 | 0.08 0.00 | -1.24 -1.23", "O4 | -1.44 1.57 -0.22 | 0.02 0.14 0.34 | 0.08 0.00 | -1.24 -1.21", "O5 | 0.39 0.27 -2.27 | -0.74 0.26 0.10 | 0.00 0.00 | -1.23 -1.21", "O6 | -0.45 0.15 2.28 | 0.23 -0.14 -0.10 | 0.00 0.00 | -1.22 -1.21", "Sr1 | -0.01 2.74 1.96 | -0.01 -0.05 -0.03 | 0.00 0.00 | 1.64 1.63", "Sr2 | -0.02 -2.75 1.96 | -0.09 0.04 0.06 | 0.00 0.00 | 1.63 1.63", "Sr3 | -0.04 -2.77 -1.96 | -0.05 -0.17 -0.09 | 0.00 0.00 | 1.63 1.58", "Sr4 | 2.77 0.01 1.97 | -0.08 0.03 0.00 | 0.00 0.00 | 1.63 1.63", "Sr5 | -0.03 2.76 -2.00 | 0.00 0.09 0.13 | 0.00 0.00 | 1.63 1.63", "Sr6 | -2.79 0.03 -1.97 | 0.04 0.02 0.06 | 0.00 0.00 | 1.63 1.63", "Sr7 | 2.81 0.03 -1.97 | 0.12 0.05 -0.08 | 0.00 0.00 | 1.63 1.58", "Ti1 | 2.72 -2.74 -0.03 | 0.00 -0.01 0.03 | 0.03 0.00 | 2.38 2.38"]}, "curves_in_HSE06": {"columns": "x | Q in u½Å | the cell's energy in eV above its own minimum, of Au_Ti(-2) | of Au_Ti(-3). Brackets mark a point that the curve leaves out, as one charge's electrons are changing their state there or before it, and a dash one that wasn't obtained.", "points": ["-0.52 | -7.79 | 2.613 | (3.826)", "-0.39 | -5.89 | 1.417 | 2.829", "-0.27 | -4.03 | 0.622 | 2.165", "-0.15 | -2.31 | 0.190 | 1.769", "0.00 | 0.00 | 0.000 | 1.471", "0.12 | 1.89 | 0.100 | 1.355", "0.25 | 3.78 | 0.342 | 1.291", "0.38 | 5.66 | 0.617 | 1.208", "0.50 | 7.55 | 0.813 | 1.037", "0.62 | 9.44 | 0.894 | 0.755", "0.75 | 11.33 | 0.920 | 0.416", "0.88 | 13.21 | 0.992 | 0.123", "1.00 | 15.10 | 1.215 | 0.000", "1.14 | 17.19 | 1.740 | 0.191", "1.24 | 18.76 | 2.369 | 0.613", "1.36 | 20.54 | 3.339 | 1.398", "1.49 | 22.48 | (4.669) | 2.582"]}, "host_crystal": {"primitive_cell_Å": ["-5.5178 0.0000 0.0000", "0.0000 -5.5178 0.0000", "2.7589 2.7589 3.9129"], "supercell_matrix": [[-2, 1, 0], [-1, -1, 1], [2, 1, 3]], "nearest_image_Å": 12.3, "means_over_directions_in_r²SCAN": {"optical_permittivity": 5.65, "static_permittivity": 335.0, "mean_longitudinal_optical_phonon_meV": 91}, "masses_of_one_band_and_valley_in_HSE06": {"electron": {"density_of_states": 1.0, "harmonic_mean": 0.59}, "hole": {"density_of_states": 3.2, "harmonic_mean": 1.2}}}, "notes_on_the_results": {"notes_with_values_in_HSE06_unless_they_name_another_method": ["Au_Ti(-2) is never the lowest charge (a negative U), by at least 0.13 eV: -1 and -3 are equal at 2.40 eV from the valence band's edge.", "At the other charge's structure Au_Ti(-3) has a lower electronic state than the one whose values are given: by 0.06 eV in r²SCAN (net spin 0 μB).", "In HSE06, DD-r²SCAN and HISS an atom moves by over 0.6 Å, so one straight vibration describes the change only roughly.", "In HISS and r²SCAN an atom ended over 0.25 Å from its start, so the values are for another structure than HSE06's.", "In r²SCAN a curve has a hump between the minima, so the straight line is a poor path, and its barriers, phonon energies and cross-sections may be far off.", "In the search for starts, HSE06's perfect cell of this host gained energy by distorting, and a defect's two charges may take unequal parts of that gain."]}, "run_times": ["HSE06 relaxation and search for lower electronic states in our DFT code, 3 runs (130 atoms): 29 to 43 s each on one H100.", "HSE06 in our DFT code: both charges' relaxations, the points of both curves, and the searches for lower electronic states (130 atoms): 248 s on one H100.", "HSE06 relaxation of the perfect supercell, and band edges in the primitive cell, in our DFT code (130 atoms): 22 s on one H100.", "HSE06 electron–phonon couplings with the band edges in our DFT code (130 atoms): 113 s on one H100.", "DD-r²SCAN in our DFT code: both charges' relaxations, the points of both curves, and the searches for lower electronic states (130 atoms): 361 s on one H100.", "DD-r²SCAN relaxation of the perfect supercell, and band edges in the primitive cell, in our DFT code (130 atoms): 32 s on one H100.", "HISS in our DFT code: both charges' relaxations, the points of both curves, and the searches for lower electronic states (130 atoms): 311 s on one H100.", "HISS relaxation of the perfect supercell, and band edges in the primitive cell, in our DFT code (130 atoms): 38 s on one H100.", "r²SCAN in our DFT code: both charges' relaxations, the points of both curves, and the searches for lower electronic states (130 atoms): 1,004 s on 32 vCPUs (AMD EPYC 9755).", "r²SCAN relaxation of the perfect supercell, and band edges in the primitive cell, in our DFT code (130 atoms): 18 s on 32 vCPUs (Intel Xeon)."]}